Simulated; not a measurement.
{"material": "amorphous Si₀.₉Be₀.₁O₁.₉ on 4H-SiC", "family": "amorphous insulators on GaN and silicon carbide", "design": {"channel": "4H-SiC", "host": "Si", "guest": "Be", "share": 0.1, "nitrogen": 0}, "what": "one cell of amorphous Si₀.₉Be₀.₁O₁.₉", "formula": "Be4O76Si36", "method": "Quenched from the melt with the learned potential PET-MAD, which also gave the vibrations, and relaxed with its cell in r²SCAN (our DFT code). The gap with vibrations is from one snapshot, so its difference from the gap at rest is noisy. A gap is at Γ. It passes over one filled level for every 20 anions, and up to as many empty ones that are spread over fewer than ten atoms. The optical permittivity is from r²SCAN in VASP.", "check_against_measurements": {"summary": "Barriers for holes were compared with 18 photoemission values from three groups, mostly of simple oxides on GaN. A change of insulator within one group's values was 0.63 eV off, against 1.03 eV for predicting no change, but among the metal oxides alone it was hardly better than predicting no change. Barriers for electrons failed the same check (1.6 eV off, no better than no change), and oxynitrides, the interface's own dipole and the other properties are unchecked.", "properties": {"barrier for holes": {"bar": "missed, with an error in a change of 0.63 eV, where 0.5 was allowed and predicting no change gives 1.03", "least_change_taken_as_resolved": "0.65 eV"}}, "failed": {"barrier for electrons": "an error in a change of 1.63 eV, against a bar of 0.50 and 1.60 for predicting no change"}}, "known_limit": "Against 12 measured cases on GaN and SiC, ten of this method's conduction edges were within about 0.8 eV, as often high as low. MgO's was about 3 eV too low, and that of an oxide of Al and Ti 1.5 eV too high. So a change in the barrier for electrons between insulators was no better than predicting none.", "caveats": ["By our own rule, a cell is partly crystallised if its cations' strongest Bragg peak is over half a perfect crystal's. Glassy ones have 0.15 to 0.4 of it, and some lie between.", "The hybrid's gaps of these glasses can miss those of real films by about 2 eV either way. Silica's is 9.9 eV against a measured 8.9 (Afanas'ev and Stesmans, 2000), and MgO's barriers on GaN are 2.3 eV for holes and 0.1 for electrons, against a measured 1.2 and 2.8 (Supardan and colleagues, 2019)."], "quench_ps": 14.1, "partly_crystallised": false, "density_g_cm3": 2.234, "optical_permittivity_zz": 2.167, "gap_ev": {"r2scan": 5.562, "hse06": 6.674, "dielectric_dependent_pbe0": 9.62, "dielectric_dependent_pbe0_with_vibrations": 9.372}, "cations": {"Be": {"anions_around": 2.75, "median_bond_angstrom": 1.504}, "Si": {"anions_around": 4.0, "median_bond_angstrom": 1.617}}, "largest_force_left_ev_angstrom": 0.027, "structure_from_learned_potential": {"lattice_angstrom": [[11.833, 0.0, 0.0], [0.0, 11.833, 0.0], [0.0, 0.0, 11.833]], "sites_fractional": [["Si", 0.5904, 0.0867, 0.7465], ["O", 0.3034, 0.4788, 0.3771], ["O", 0.2277, 0.2739, 0.4353], ["O", 0.6016, 0.1992, 0.8257], ["O", 0.3457, 0.5954, 0.654], ["O", 0.2514, 0.013, 0.9702], ["Si", 0.8341, 0.7672, 0.9693], ["Be", 0.5228, 0.3188, 0.245], ["O", 0.1782, 0.4801, 0.5616], ["Si", 0.6404, 0.2246, 0.427], ["O", 0.1528, 0.6468, 0.9592], ["O", 0.3715, 0.3745, 0.5661], ["Si", 0.233, 0.3359, 0.0829], ["Si", 0.3386, 0.981, 0.269], ["O", 0.2627, 0.2959, 0.2104], ["O", 0.8092, 0.2725, 0.8391], ["O", 0.5421, 0.4708, 0.0073], ["Si", 0.2056, 0.2142, 0.3036], ["O", 0.86, 0.0001, 0.5277], ["O", 0.5599, 0.7862, 0.4064], ["Si", 0.1686, 0.8056, 0.2132], ["Si", 0.897, 0.3328, 0.7559], ["O", 0.8016, 0.6956, 0.0825], ["O", 0.9917, 0.6733, 0.4419], ["Si", 0.7103, 0.2121, 0.9091], ["Si", 0.1923, 0.7113, 0.8456], ["O", 0.1662, 0.4575, 0.0844], ["O", 0.6522, 0.6568, 0.2476], ["O", 0.9183, 0.4629, 0.7958], ["O", 0.7433, 0.3146, 0.4321], ["O", 0.6824, 0.8861, 0.5525], ["O", 0.7442, 0.0838, 0.9465], ["O", 0.0385, 0.0467, 0.0401], ["O", 0.5562, 0.2733, 0.5249], ["Si", 0.3828, 0.0045, 0.6276], ["Si", 0.4, 0.6101, 0.7799], ["O", 0.2675, 0.8955, 0.1864], ["O", 0.0102, 0.2585, 0.7712], ["O", 0.1859, 0.2182, 0.6501], ["Si", 0.2653, 0.4045, 0.4859], ["Si", 0.2122, 0.5892, 0.0693], ["O", 0.8611, 0.5973, 0.275], ["Si", 0.4307, 0.5077, 0.3301], ["O", 0.308, 0.976, 0.743], ["O", 0.5338, 0.6346, 0.779], ["O", 0.8642, 0.4959, 0.4736], ["Si", 0.665, 0.9678, 0.9402], ["Be", 0.2454, 0.1781, 0.5458], ["O", 0.0447, 0.874, 0.5305], ["O", 0.6817, 0.2984, 0.0137], ["Be", 0.7952, 0.0343, 0.2357], ["Si", 0.821, 0.5543, 0.8269], ["Si", 0.0878, 0.1613, 0.7187], ["Si", 0.6161, 0.5855, 0.6809], ["O", 0.9415, 0.8502, 0.978], ["Si", 0.4097, 0.4717, 0.9828], ["O", 0.5809, 0.2332, 0.3059], ["O", 0.4375, 0.6396, 0.2941], ["Si", 0.2224, 0.9659, 0.8428], ["Si", 0.5412, 0.7278, 0.2783], ["Si", 0.9947, 0.0005, 0.5364], ["O", 0.1916, 0.675, 0.1727], ["Si", 0.2115, 0.602, 0.6216], ["O", 0.0394, 0.0815, 0.4365], ["O", 0.7374, 0.4947, 0.9153], ["O", 0.1581, 0.8456, 0.8447], ["O", 0.3478, 0.5733, 0.0522], ["O", 0.4787, 0.093, 0.6722], ["O", 0.7297, 0.8477, 0.9335], ["O", 0.1468, 0.8028, 0.3467], ["O", 0.6695, 0.0956, 0.4593], ["O", 0.5241, 0.8282, 0.192], ["O", 0.5791, 0.9739, 0.0427], ["O", 0.131, 0.0867, 0.8364], ["O", 0.3301, 0.7117, 0.8397], ["O", 0.7058, 0.0753, 0.672], ["Si", 0.9707, 0.1749, 0.3579], ["O", 0.4652, 0.4253, 0.2282], ["O", 0.7469, 0.5794, 0.715], ["Si", 0.7283, 0.0151, 0.5517], ["Si", 0.8724, 0.6169, 0.4102], ["O", 0.1668, 0.2312, 0.0194], ["O", 0.0735, 0.2125, 0.2729], ["O", 0.6054, 0.6738, 0.5799], ["O", 0.6703, 0.9982, 0.2472], ["O", 0.7761, 0.708, 0.4475], ["O", 0.0572, 0.8537, 0.1555], ["O", 0.7283, 0.4858, 0.1329], ["O", 0.8592, 0.1291, 0.3024], ["O", 0.3073, 0.0709, 0.538], ["O", 0.3752, 0.9068, 0.3729], ["O", 0.5694, 0.4611, 0.6469], ["O", 0.3507, 0.3522, 0.0154], ["O", 0.0263, 0.0571, 0.6569], ["Si", 0.091, 0.7645, 0.4624], ["Si", 0.7622, 0.6105, 0.1815], ["O", 0.2604, 0.0915, 0.3008], ["O", 0.516, 0.48, 0.4351], ["O", 0.4397, 0.8904, 0.5839], ["O", 0.867, 0.6729, 0.8744], ["Si", 0.9717, 0.9321, 0.0851], ["O", 0.589, 0.976, 0.8267], ["Si", 0.6639, 0.7638, 0.4991], ["Si", 0.5056, 0.3971, 0.545], ["Si", 0.8556, 0.3603, 0.4923], ["Be", 0.4493, 0.8643, 0.4614], ["O", 0.8537, 0.3338, 0.6269], ["O", 0.9577, 0.2888, 0.4368], ["O", 0.8626, 0.9644, 0.1516], ["O", 0.3823, 0.4937, 0.8502], ["Si", 0.6729, 0.4359, 0.0182], ["O", 0.1455, 0.6376, 0.7382], ["O", 0.1896, 0.7028, 0.5339], ["Si", 0.5626, 0.9624, 0.1772], ["Si", 0.1456, 0.1029, 0.9829], ["O", 0.4471, 0.0332, 0.204]]}, "structure_after_r2scan": {"lattice_angstrom": [[12.206, 0.018, -0.033], [0.018, 11.266, -0.071], [-0.033, -0.071, 12.232]], "sites_fractional": [["Si", 0.5889, 0.0823, 0.7501], ["O", 0.3066, 0.4875, 0.3799], ["O", 0.2224, 0.2754, 0.4306], ["O", 0.6023, 0.2001, 0.8275], ["O", 0.3389, 0.5901, 0.656], ["O", 0.254, 0.0068, 0.9558], ["Si", 0.8331, 0.7646, 0.9841], ["Be", 0.5295, 0.3126, 0.2513], ["O", 0.1792, 0.4766, 0.5568], ["Si", 0.644, 0.2179, 0.4291], ["O", 0.1557, 0.6514, 0.9536], ["O", 0.3687, 0.3667, 0.5567], ["Si", 0.2366, 0.337, 0.0825], ["Si", 0.3479, 0.9833, 0.2697], ["O", 0.251, 0.298, 0.2085], ["O", 0.8081, 0.2646, 0.8345], ["O", 0.538, 0.4766, 0.0188], ["Si", 0.2014, 0.215, 0.3028], ["O", 0.8568, 0.0061, 0.5425], ["O", 0.5721, 0.7918, 0.4055], ["Si", 0.1684, 0.8137, 0.2179], ["Si", 0.8949, 0.3297, 0.7579], ["O", 0.8098, 0.69, 0.0948], ["O", 0.9964, 0.6648, 0.4282], ["Si", 0.71, 0.2114, 0.9054], ["Si", 0.1909, 0.7085, 0.8393], ["O", 0.1691, 0.4614, 0.0783], ["O", 0.6586, 0.6573, 0.2522], ["O", 0.9036, 0.4659, 0.8006], ["O", 0.7423, 0.3095, 0.4543], ["O", 0.6861, 0.8775, 0.5654], ["O", 0.742, 0.0797, 0.9463], ["O", 0.0454, 0.0457, 0.0242], ["O", 0.5491, 0.2595, 0.5151], ["Si", 0.3859, 0.004, 0.6272], ["Si", 0.3977, 0.6107, 0.7752], ["O", 0.2731, 0.8958, 0.1924], ["O", 0.0103, 0.2614, 0.7749], ["O", 0.1762, 0.2213, 0.6419], ["Si", 0.2665, 0.4065, 0.4805], ["Si", 0.213, 0.5974, 0.0628], ["O", 0.8564, 0.5815, 0.281], ["Si", 0.4315, 0.5064, 0.3337], ["O", 0.3067, 0.9677, 0.7322], ["O", 0.5243, 0.6455, 0.7582], ["O", 0.8582, 0.5017, 0.4864], ["Si", 0.6594, 0.9652, 0.9446], ["Be", 0.2418, 0.1799, 0.5448], ["O", 0.0339, 0.8684, 0.525], ["O", 0.6801, 0.2966, 0.0089], ["Be", 0.7977, 0.0463, 0.2285], ["Si", 0.8048, 0.5559, 0.8317], ["Si", 0.0868, 0.1644, 0.7161], ["Si", 0.6092, 0.5815, 0.6745], ["O", 0.9429, 0.8424, 0.9933], ["Si", 0.4107, 0.4776, 0.9853], ["O", 0.6012, 0.234, 0.3068], ["O", 0.4478, 0.6423, 0.2957], ["Si", 0.2249, 0.9648, 0.8297], ["Si", 0.5501, 0.7316, 0.2804], ["Si", 0.9873, 0.0005, 0.5414], ["O", 0.1851, 0.6812, 0.1656], ["Si", 0.2095, 0.6004, 0.6218], ["O", 0.0311, 0.0822, 0.4443], ["O", 0.7231, 0.5004, 0.9195], ["O", 0.1517, 0.8464, 0.83], ["O", 0.3453, 0.5853, 0.0471], ["O", 0.476, 0.0907, 0.6853], ["O", 0.7263, 0.8433, 0.9574], ["O", 0.1501, 0.802, 0.3482], ["O", 0.6709, 0.0812, 0.4582], ["O", 0.533, 0.8317, 0.1926], ["O", 0.5689, 0.9816, 0.0379], ["O", 0.1392, 0.0914, 0.8281], ["O", 0.3247, 0.7141, 0.8335], ["O", 0.6956, 0.0797, 0.6709], ["Si", 0.9697, 0.1763, 0.3618], ["O", 0.4587, 0.4145, 0.2365], ["O", 0.7312, 0.5769, 0.7236], ["Si", 0.7274, 0.013, 0.5587], ["Si", 0.8742, 0.6153, 0.4094], ["O", 0.1747, 0.2312, 0.014], ["O", 0.0721, 0.2057, 0.2796], ["O", 0.6169, 0.6557, 0.5643], ["O", 0.6751, 0.0105, 0.2274], ["O", 0.7847, 0.7173, 0.4418], ["O", 0.0615, 0.8752, 0.1679], ["O", 0.7236, 0.48, 0.1337], ["O", 0.8592, 0.1313, 0.3095], ["O", 0.3155, 0.0772, 0.5413], ["O", 0.3908, 0.9076, 0.3683], ["O", 0.5601, 0.4511, 0.6441], ["O", 0.3531, 0.3545, 0.0219], ["O", 0.0265, 0.0528, 0.6593], ["Si", 0.0906, 0.7608, 0.4576], ["Si", 0.7637, 0.6045, 0.1884], ["O", 0.2663, 0.0928, 0.3049], ["O", 0.5123, 0.4764, 0.4364], ["O", 0.4447, 0.8887, 0.5775], ["O", 0.8551, 0.6758, 0.8812], ["Si", 0.9764, 0.9403, 0.0867], ["O", 0.5958, 0.966, 0.8274], ["Si", 0.6709, 0.7587, 0.4957], ["Si", 0.4997, 0.3884, 0.5406], ["Si", 0.8555, 0.3593, 0.5014], ["Be", 0.4605, 0.8684, 0.4583], ["O", 0.8634, 0.3268, 0.63], ["O", 0.9546, 0.298, 0.4351], ["O", 0.8712, 0.9869, 0.1444], ["O", 0.3945, 0.4951, 0.854], ["Si", 0.6655, 0.4387, 0.0207], ["O", 0.1459, 0.6281, 0.7366], ["O", 0.1835, 0.705, 0.5374], ["Si", 0.5644, 0.972, 0.1702], ["Si", 0.1511, 0.1003, 0.9715], ["O", 0.4507, 0.0418, 0.2048]]}, "run_times": ["r²SCAN and HSE06 on the channel's crystal in our DFT code (8 atoms): 8 s on 16 vCPUs (Intel Xeon).", "melt, quench and vibrations of the glass with PET-MAD, 6 runs (116 atoms): 2,391 to 2,605 s each on 4 vCPUs (AMD EPYC).", "r²SCAN relaxation of the glass in our DFT code, 6 runs (116 atoms): 122 to 390 s each on 16 vCPUs (AMD EPYC, Intel Xeon).", "levels of the glass in our DFT code, once with HSE06 and twice with dielectric-dependent PBE0, 6 runs (116 atoms): 245 to 318 s each on 16 vCPUs (AMD EPYC, Intel Xeon).", "melt and quench of the insulator on the channel with PET-MAD, 10 runs (290 atoms): 1,322 to 1,901 s each on 16 vCPUs (AMD EPYC).", "r²SCAN relaxation of the stack in our DFT code, 10 runs (386 atoms): 154 to 470 s each on 16 vCPUs (Intel Xeon)."]}